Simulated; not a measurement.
{"formula": "Sc5Te2", "space_group": "Cmcm", "property": "a calculation that gave no result", "of": {"calculation": "the spins' linear response", "settings": {"transition": "Curie", "functional": "r2SCAN"}}, "method": {"name": "the spins' linear response, for the crystal as relaxed in r²SCAN", "program": "dft"}, "notes": ["The remaining notes are on the crystal's structure and ground state.", "r²SCAN can give a metal moments that are too large, or that the real one lacks, and can choose the wrong order."], "caution": "The crystal's structure or ground state is in some doubt; see the notes after the results.", "structure": {"cell": {"a": 4.194, "b": 36.969, "c": 4.165}, "sites": [["Sc", "4c", 0, 0.0326, 0.25], ["Sc", "4c", 0, 0.2499, 0.25], ["Sc", "4c", 0, 0.4654, 0.25], ["Sc", "4c", 0, 0.612, 0.25], ["Sc", "4c", 0, 0.8267, 0.25], ["Te", "4c", 0, 0.6907, 0.25], ["Te", "4c", 0, 0.9059, 0.25]], "relaxed_in": "r²SCAN", "starting_structure": "a calculated one from the Alexandria database"}, "ground_state": {"method": "r²SCAN", "program": "dft", "energy_above_hull_meV_per_atom": 47, "magnetic_order": "ferromagnetic", "kind_of_order_is_decided_in_this_method": false}, "notes_on_the_results": {"notes": ["The calculation in r²SCAN gave no ordering temperature. The response couldn't be completed, as happens where a moment dies on the finer mesh or the state is unstable, so there are no values.", "The remaining notes are on the crystal's structure and ground state.", "The magnetic order is undecided, since the lowest states are too close to rank with confidence."]}, "run_times": {"this_calculation": ["r²SCAN single point (14 atoms, 63 k-points, spin-polarised, light settings): 37 s on 4 vCPUs (AMD EPYC).", "r²SCAN single point with exchange couplings, stopped by an error (14 atoms, 324 k-points, spin-polarised): 9.1 min on 16 vCPUs (AMD EPYC).", "Together these used 2.5 vCPU-hours."]}}